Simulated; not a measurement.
{"formula": "Ba2FeTeO6", "space_group": "I4/mmm", "property": "a calculation that gave no result", "of": {"calculation": "the spins' linear response", "settings": {"transition": "Néel", "functional": "r2SCAN"}}, "method": {"name": "the spins' linear response, for the crystal as relaxed in r²SCAN+U (U = 2.5 eV on Fe)", "program": "dft"}, "notes": ["The remaining notes are on the crystal's structure and ground state.", "In our tests on oxides, the gap in r²SCAN with a U missed measured ones by 0.5 eV on average, and was about as often too wide as too narrow.", "r²SCAN+U can choose the wrong magnetic order, or give one to a crystal that really has none.", "With a U, an order of the d orbitals can distort a crystal far more than it really does."], "structure": {"cell": {"a": 5.874, "c": 7.984}, "sites": [["Ba", "4d", 0, 0.5, 0.25], ["Fe", "2a", 0, 0, 0], ["Te", "2b", 0, 0, 0.5], ["O", "4e", 0, 0, 0.2553], ["O", "8h", 0.2675, 0.2675, 0]], "relaxed_in": "r²SCAN+U (U = 2.5 eV on Fe)", "starting_structure": "a calculated one from the Open Quantum Materials Database"}, "ground_state": {"method": "r²SCAN+U", "program": "dft", "energy_above_hull_meV_per_atom": 16, "magnetic_order": "antiferromagnetic"}, "notes_on_the_results": {"notes": ["The calculation in r²SCAN gave no ordering temperature. The response leaves out the U with which the crystal was relaxed. In this calculation its electrons settled in a metallic state, which is probably not their lowest, so there are no values.", "The remaining notes are on the crystal's structure and ground state.", "The crystal's relaxation began in space group Fm-3m with 10 atoms in the primitive cell, and didn't keep that symmetry."]}, "run_times": {"this_calculation": ["r²SCAN single point (20 atoms, 64 k-points, spin-polarised, light settings): 25 s on 4 vCPUs (AMD EPYC)."]}}